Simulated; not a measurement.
{"formula": "MgMnSe2", "space_group": "R3m", "property": "band gap", "method": {"name": "HSE06, without phonons or spin–orbit coupling", "program": "dft", "known_error": "In our tests on eight chalcogenides of divalent manganese, HSE06 missed the measured gap by 0.3 eV on average, and was about 1 eV too narrow in the one oxide."}, "notes": ["Whether the gap is direct is judged in the zone of the magnetic cell, which is twice as large as the crystal's primitive cell and folds its bands.", "Excitations within a partly filled d shell can absorb light far below this gap.", "The remaining notes are on the crystal's structure and ground state.", "r²SCAN+rVV10 can choose the wrong magnetic order, or give one to a crystal that really has none."], "caution": "The crystal's structure or ground state is in some doubt; see the notes after the results.", "structure": {"cell": {"a": 4.156, "c": 20.371}, "sites": [["Mg", "3a", 0, 0, 0], ["Mn", "3a", 0, 0, 0.5], ["Se", "3a", 0, 0, 0.1263], ["Se", "3a", 0, 0, 0.6242]], "relaxed_in": "r²SCAN+rVV10", "starting_structure": "a calculated one from the Alexandria database"}, "values": {"band_gap_eV": 3.19, "gap_type": "direct", "least_direct_gap_eV": 3.19}, "ground_state": {"method": "r²SCAN+rVV10", "program": "dft", "energy_above_hull_meV_per_atom": 33, "band_gap_eV": 2.44, "magnetic_order": "antiferromagnetic"}, "notes_on_the_results": {"notes": ["The remaining notes are on the crystal's structure and ground state.", "A non-collinear magnetic order, of which none was calculated, is likely to be lower.", "In its magnetic order, a distortion strains the crystal by up to 0.4%, which is averaged out in the structure that is given."]}, "run_times": {"this_property": ["HSE06 single point with band energies (8 atoms, 36 k-points, bands at 4 k-points, spin-polarised): 46 s on 16 vCPUs (AMD EPYC)."]}}